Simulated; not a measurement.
{"material": "amorphous In₅₂Sn₃₄Al₁₄ oxide", "family": "amorphous oxide semiconductors", "design": {"base": "In", "second": "Sn", "second_percent": 34, "third": "Al", "third_percent": 14, "fourth": null, "fourth_percent": 0}, "nominal_atomic_percent": {"Al": 5.24, "In": 19.48, "O": 62.55, "Sn": 12.73}, "method": "One cell of this glass, which learned potentials quenched from the melt and DFT then relaxed. One cell's values scatter about the glass's. Springs kept the hot anions from pairing. So fast a quench leaves more disorder than a real glass has, and the composition may really crystallise or unmix. VASP then calculated the cells in r²SCAN+rVV10 at one k-point, without spin. A cell counts as relaxed if no force is over 0.15 eV/Å. A learned potential proposes how the ions follow a strain or a field, and directions in which it slides are pinned. That can leave one cell's modulus a fifth too high. The moduli are Voigt's averages, an upper bound. Neighbours are counted within 1.32 times the cation's usual distance to its three nearest anions, and their means are over the cations. The mean bond length averages each kind of bond's median. The formation energy is from the elements' crystals and molecules, whose runs had their own cutoff and k-meshes, with no correction. The electrons' responses are plain r²SCAN's. ε∞ is from our DFT code, by perturbation theory on a 3×3×3 mesh, with the cells as VASP had relaxed them. The ions' part of κ is VASP's, with Born charges from a finite field at one k-point. The spectrum is VASP's, of independent electrons on a 3×3×3 mesh, with the empty bands raised by HSE06's shift. Tauc's line is fitted where α is 30,000 to 200,000 per cm, and no gap is given where it ends well below the cells' lowest transitions. The index is at 633 nm, from our DFT code's ε∞, with that spectrum's dispersion.", "check_against_measurements": {"summary": "Against measurements on dense films and bulk glasses of oxides and oxynitrides, this method's mean error, and its root-mean-square error in a change, were: density 1% low and 5% (45 cases); Young's modulus 18% low and 21% (29 cases); index 1% high and 3% (34 cases); dielectric constant κ 3% low and 37% (76 cases); Tauc gap 13% low and 23% (31 cases, and 1 with no value). Over amorphous materials of all sorts, they were 1% high and 2% for 50 bond lengths, and 1% high and 13% for 53 coordination numbers. No formation energy or thermal conductivity was compared. Those cases had ε∞ from VASP's finite field at one k-point, so the index and κ with our DFT code's ε∞ haven't been compared with measurements.", "properties": {"density": {"bar": "met", "least_change_taken_as_resolved": "12%"}, "Young's modulus": {"bar": "missed, with an error in a change of 21% (23% among films), against a bar of 11% and 64% for predicting no change", "least_change_taken_as_resolved": "26%"}, "refractive index": {"bar": "missed, with an error in a change of 4.1% among films, against a bar of 3.5% and 19% for predicting no change", "least_change_taken_as_resolved": "7%"}, "dielectric constant κ": {"bar": "missed, with an error in a change of 37% (45% among films), against a bar of 15% and 90% for predicting no change", "least_change_taken_as_resolved": "57%"}, "mean bond length": {"bar": "missed, with an error in a change of 2.7% among films, against a bar of 2% and 22% for predicting no change", "least_change_taken_as_resolved": "4%"}, "mean coordination number": {"bar": "missed, with an error in a change of 13% (15% among films), against a bar of 10% and 69% for predicting no change", "least_change_taken_as_resolved": "17%"}}}, "atoms_in_the_cell": {"Al": 6, "In": 20, "O": 63, "Sn": 12}, "density_g_per_cm3": 6.296, "youngs_modulus_gpa": 124.298, "mean_coordination": 5.5, "mean_bond_length_angstrom": 2.084, "formation_energy_ev_per_atom": -1.99, "static_dielectric_constant": 13.698, "refractive_index": 2.079, "bulk_modulus_gpa": 109.925, "shear_modulus_gpa": 47.386, "electronic_dielectric_constant": 4.121, "hse06_gap_between_levels_at_gamma_ev": 2.443, "failures": [], "structure_from_the_learned_potential": {"cubic_cell_side_angstrom": 10.89, "positions_angstrom": {"Al": [[1.332, 9.029, 4.562], [2.839, 9.44, 1.887], [3.457, 8.523, 7.094], [3.966, 2.416, 10.153], [3.091, 6.968, 2.936], [8.953, 2.062, 1.56]], "In": [[4.15, 4.041, 4.3], [6.092, 7.688, 3.607], [6.452, 7.49, 8.79], [0.676, 10.568, 7.616], [10.411, 0.506, 4.0], [4.338, 10.698, 4.76], [9.882, 5.798, 0.574], [4.983, 10.245, 9.781], [0.223, 3.778, 3.412], [4.021, 5.444, 8.25], [7.8, 2.298, 9.471], [8.726, 2.032, 6.218], [0.306, 2.266, 9.693], [10.638, 9.37, 1.305], [7.746, 8.034, 0.881], [1.715, 5.912, 5.757], [7.407, 0.097, 2.835], [1.995, 4.889, 0.265], [9.444, 7.636, 7.096], [6.662, 5.026, 0.141]], "O": [[9.433, 2.425, 10.837], [3.472, 6.047, 4.327], [8.716, 5.668, 7.28], [0.047, 4.568, 9.932], [10.64, 9.316, 3.471], [5.652, 0.356, 6.384], [1.145, 4.296, 7.103], [4.333, 8.248, 2.555], [7.613, 6.425, 4.106], [8.261, 4.673, 1.457], [10.385, 8.92, 8.416], [8.752, 8.539, 5.416], [5.159, 6.18, 9.936], [9.151, 2.891, 3.113], [9.538, 7.41, 1.95], [3.001, 9.129, 5.482], [3.472, 9.021, 0.217], [0.562, 4.901, 1.701], [2.138, 9.117, 8.189], [0.746, 10.492, 5.525], [7.882, 3.791, 5.442], [9.911, 5.383, 4.093], [0.788, 1.86, 2.786], [8.979, 9.483, 0.082], [5.884, 6.136, 7.323], [1.518, 10.485, 1.117], [0.258, 6.573, 7.763], [3.088, 6.798, 7.016], [4.145, 1.098, 0.66], [5.583, 0.889, 3.373], [3.372, 1.7, 5.791], [2.489, 6.178, 9.602], [1.944, 3.97, 4.723], [8.825, 0.148, 7.231], [4.837, 8.833, 8.145], [5.195, 3.415, 0.214], [0.394, 7.574, 0.076], [3.543, 2.872, 2.632], [3.956, 3.437, 8.618], [7.143, 0.338, 9.558], [3.028, 10.745, 3.103], [7.243, 4.247, 9.18], [6.167, 6.625, 1.567], [0.488, 7.496, 5.166], [10.671, 2.248, 5.311], [7.416, 8.996, 2.675], [8.268, 0.456, 4.761], [7.218, 1.715, 1.365], [10.608, 0.313, 9.436], [2.2, 2.72, 10.823], [3.287, 6.087, 1.428], [6.079, 8.684, 10.599], [5.024, 3.873, 6.207], [7.745, 8.826, 7.892], [8.137, 6.619, 10.257], [6.01, 3.92, 3.167], [5.882, 9.105, 5.092], [4.347, 1.091, 8.959], [6.885, 2.442, 7.463], [1.906, 8.247, 2.936], [9.589, 2.871, 8.066], [9.418, 0.417, 2.116], [1.443, 1.615, 7.928]], "Sn": [[1.569, 2.537, 6.181], [7.354, 10.019, 6.128], [2.407, 1.35, 1.808], [5.399, 2.341, 1.948], [10.311, 4.744, 8.052], [6.956, 4.504, 7.092], [4.855, 2.044, 7.214], [1.177, 7.683, 9.19], [4.59, 7.406, 0.542], [9.587, 7.424, 3.935], [8.854, 10.21, 9.153], [7.98, 4.525, 3.521]]}}, "structure_relaxed_by_dft": {"cubic_cell_side_angstrom": 10.886, "positions_angstrom": {"Al": [[1.322, 9.026, 4.569], [2.828, 9.428, 1.882], [3.459, 8.523, 7.086], [3.963, 2.413, 10.136], [3.084, 6.963, 2.937], [8.95, 2.063, 1.556]], "In": [[4.15, 4.04, 4.288], [6.069, 7.675, 3.608], [6.458, 7.487, 8.79], [0.678, 10.566, 7.615], [10.409, 0.513, 3.995], [4.337, 10.693, 4.749], [9.884, 5.802, 0.578], [4.959, 10.239, 9.778], [0.224, 3.777, 3.416], [4.018, 5.447, 8.255], [7.788, 2.295, 9.476], [8.719, 2.031, 6.216], [0.306, 2.257, 9.69], [10.622, 9.376, 1.301], [7.729, 8.034, 0.884], [1.719, 5.914, 5.756], [7.406, 0.094, 2.837], [1.997, 4.877, 0.271], [9.459, 7.632, 7.088], [6.665, 5.023, 0.142]], "O": [[9.434, 2.431, 10.831], [3.49, 6.055, 4.332], [8.724, 5.661, 7.273], [0.059, 4.564, 9.939], [10.629, 9.313, 3.473], [5.66, 0.357, 6.374], [1.155, 4.295, 7.102], [4.315, 8.251, 2.538], [7.604, 6.426, 4.105], [8.264, 4.676, 1.459], [10.389, 8.917, 8.414], [8.736, 8.533, 5.415], [5.163, 6.172, 9.932], [9.148, 2.887, 3.112], [9.521, 7.411, 1.947], [2.992, 9.126, 5.476], [3.432, 8.991, 0.201], [0.569, 4.909, 1.714], [2.151, 9.125, 8.187], [0.742, 10.492, 5.525], [7.879, 3.792, 5.433], [9.914, 5.392, 4.094], [0.789, 1.86, 2.778], [8.962, 9.474, 0.079], [5.884, 6.136, 7.315], [1.513, 10.478, 1.109], [0.273, 6.57, 7.787], [3.084, 6.798, 7.019], [4.152, 1.086, 0.644], [5.582, 0.897, 3.373], [3.368, 1.682, 5.793], [2.502, 6.189, 9.621], [1.955, 3.968, 4.716], [8.833, 0.147, 7.228], [4.84, 8.828, 8.137], [5.191, 3.411, 0.203], [0.395, 7.58, 0.087], [3.54, 2.867, 2.622], [3.948, 3.437, 8.608], [7.136, 0.332, 9.554], [3.031, 10.741, 3.09], [7.241, 4.247, 9.178], [6.156, 6.619, 1.572], [0.476, 7.499, 5.188], [10.667, 2.258, 5.307], [7.394, 8.988, 2.682], [8.268, 0.452, 4.759], [7.214, 1.716, 1.352], [10.607, 0.303, 9.449], [2.204, 2.708, 10.818], [3.288, 6.067, 1.44], [6.057, 8.686, 10.606], [5.025, 3.864, 6.193], [7.747, 8.819, 7.886], [8.132, 6.62, 10.246], [6.009, 3.917, 3.16], [5.871, 9.102, 5.082], [4.354, 1.093, 8.943], [6.886, 2.44, 7.46], [1.894, 8.24, 2.943], [9.592, 2.872, 8.063], [9.414, 0.416, 2.11], [1.443, 1.618, 7.93]], "Sn": [[1.571, 2.535, 6.179], [7.352, 10.009, 6.127], [2.406, 1.348, 1.793], [5.398, 2.339, 1.938], [10.32, 4.744, 8.058], [6.963, 4.507, 7.089], [4.861, 2.041, 7.2], [1.194, 7.696, 9.203], [4.577, 7.392, 0.536], [9.575, 7.431, 3.929], [8.852, 10.204, 9.147], [7.977, 4.527, 3.52]]}}, "run_times": ["r²SCAN response to a field in our DFT code, 4 runs (96 to 101 atoms): 26 to 32 s each on one H100."]}